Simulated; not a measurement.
{"formula": "Ca2RuO4", "space_group": "Cmce", "property": "electric field gradients and quadrupole couplings", "method": {"name": "r²SCAN", "program": "dft", "known_error": "In our tests on 74 crystals, none a known magnet or with a U, 83 quadrupole couplings lay typically 10% from the measured ones, but small ones can be far off, and in four salts with nearly degenerate d orbitals Fe's Mössbauer splittings were mostly 1.6 to 3 times too large."}, "notes": ["The gradients are for atoms at rest. Vzz is the tensor's principal value of largest size. A coupling is the size of eQVzz/h, for the isotope's tabulated quadrupole moment Q (Stone, IAEA, INDC(NDS)-0833, 2021). A site's number counts its element's sites in the structure's order.", "The gradients are those of the magnetic state, whose order, uneven filling of the orbitals or slight distortion can give a site a gradient or an asymmetry that the structure's symmetry forbids. Where it makes a site's atoms differ, the largest is given. An NQR line leaves out the hyperfine field of that order, which would split it.", "The remaining notes are on the crystal's structure and ground state.", "A real form can lie above another if it is made at high pressure or temperature. DFT can also misrank two forms, as r²SCAN puts rutile above anatase, and hcp Co above bcc.", "Without a U, r²SCAN can turn an insulating oxide or halide with moments into a metal.", "r²SCAN can give a metal moments that are too large, or that the real one lacks, and can choose the wrong order."], "caution": "Some of these results are doubtful; see the notes after them.", "structure": {"cell": {"a": 12.458, "b": 5.284, "c": 5.285}, "sites": [["Ca", "8d", 0.3471, 0, 0], ["Ru", "4a", 0, 0, 0], ["O", "8d", 0.1653, 0, 0], ["O", "8f", 0, 0.1836, 0.3162]], "relaxed_in": "r²SCAN", "starting_structure": "a calculated one from the Materials Project"}, "values": {"sites": {"Ca": {"Vzz_1e21_V_per_m2": -4.64, "asymmetry": 0.65, "isotope": "43Ca", "quadrupole_coupling_size_MHz": 4.58, "highest_NQR_line_MHz": 0.936}, "Ru": {"Vzz_1e21_V_per_m2": null}, "O1": {"Vzz_1e21_V_per_m2": 5.48, "asymmetry": 0.02, "Vzz_axis": "along a (along its bonds to Ca and Ru)", "isotope": "17O", "quadrupole_coupling_size_MHz": 3.39, "highest_NQR_line_MHz": 1.02}, "O2": {"Vzz_1e21_V_per_m2": 7.85, "asymmetry": 0.1, "Vzz_axis": "at 15° to its shortest bond (to Ru)", "isotope": "17O", "quadrupole_coupling_size_MHz": 4.86, "highest_NQR_line_MHz": 1.45}}}, "ground_state": {"method": "r²SCAN", "program": "dft", "energy_above_hull_meV_per_atom": 29, "magnetic_order": "ferromagnetic", "kind_of_order_is_decided_in_this_method": false}, "notes_on_the_results": {"notes": ["In 10²¹ V/m², Vzz comes out as −0.25 (asymmetry 0.78) at Ru. That isn't given as a value, since it changes much with the k-points.", "By Löwdin's projections, O1's p orbital along the axis of Vzz holds 1.57 electrons, and the two across it 1.73 each on average; O2's p orbital along the axis of Vzz holds 1.52 electrons, and the two across it 1.71 each on average. These counts move charge from anions to cations, so they compare only between sites with like neighbours, and to about 0.03 electron. So small an imbalance says little about the gradient.", "At Ca, a coarser mesh of k-points may change the gradient by up to a quarter, or by 0.04 × 10²¹ V/m² where it is small.", "The remaining notes are on the crystal's structure and ground state.", "Another structure of this formula, a measured one (COD 1526044) in space group Pbca, lies 9 meV per atom below the crystal.", "The magnetic order is undecided, since the lowest states are too close to rank with confidence.", "The ground state leaves out spin–orbit coupling, which is strong on Ru, and can change or remove the moments, and with them the order and any gap."]}, "run_times": {"this_property": ["r²SCAN single point with electric field gradients, 2 runs (14 atoms, spin-polarised): 25 s (480 k-points) and 60 s (1,050 k-points) on 16 vCPUs.", "r²SCAN single point (14 atoms, 768 k-points, spin-polarised): 31 s on 16 vCPUs (AMD EPYC).", "Together these used 31 vCPU-minutes."]}}